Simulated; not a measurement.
{"formula": "Bi2(SO4)3", "space_group": "C2/c", "property": "spin–orbit splittings at the band edges", "method": {"name": "r²SCAN with spin–orbit coupling", "program": "dft", "known_error": "In our tests on 11 semiconductors with no atom heavier than tellurium, r²SCAN's split-off energies were typically 5% under the measured ones (in Carrier and Wei, arXiv:cond-mat/0403409), while its gaps are usually too narrow, and its spin splittings have had only one test against measurement (Sakano et al., arXiv:1205.3005)."}, "notes": ["The bands, and so the gap, were made self-consistent with spin–orbit coupling, with no atom moved.", "The crystal has an inversion, which with time reversal keeps every level twofold, so no band's spins are split.", "Coordinates of k are in the reciprocal axes of the conventional cell.", "The remaining notes are on the crystal's structure and ground state.", "With spin–orbit coupling a gap in r²SCAN is usually too narrow, so it needn't be nearer the real one than the gap without."], "caution": "The crystal's structure or ground state is in some doubt; see the notes after the results.", "structure": {"cell": {"a": 17.426, "b": 6.807, "c": 8.354, "beta": 101.53}, "sites": [["Bi", "8f", 0.1498, 0.1051, 0.0527], ["S", "4e", 0, 0.9295, 0.25], ["S", "8f", 0.189, 0.4088, 0.6937], ["O", "8f", 0.0214, 0.1906, 0.8993], ["O", "8f", 0.0693, 0.0559, 0.2439], ["O", "8f", 0.1425, 0.409, 0.166], ["O", "8f", 0.1517, 0.2544, 0.5847], ["O", "8f", 0.1982, 0.3522, 0.8698], ["O", "8f", 0.2285, 0.056, 0.3261]], "relaxed_in": "r²SCAN", "starting_structure": "a calculated one from the Materials Project"}, "values": {"r²SCAN_gap_without_the_coupling_eV": 5.03, "r²SCAN_gap_with_the_coupling_eV": 3.91, "valence_top_at": "near k = (0, 0.29, 0)", "conduction_bottom_at": "near k = (0.01, 0.43, 0)", "valence_spin_splitting_meV": 0, "valence_spin_splitting_coefficient_α_eV_Å": 0, "conduction_spin_splitting_meV": 0, "conduction_spin_splitting_coefficient_α_eV_Å": 0}, "ground_state": {"method": "r²SCAN", "program": "dft", "energy_above_hull_meV_per_atom": 0, "magnetic_order": "none"}, "notes_on_the_results": {"notes": ["Without the coupling, neither edge is a threefold level that lies clear of the other bands, so no split-off energy is given.", "The remaining notes are on the crystal's structure and ground state.", "Learned potentials relaxed some other structures of this formula and put them higher, and DFT didn't calculate them, so one may still be lower.", "Without spin–orbit coupling, a wide gap in r²SCAN of an oxide of Bi is typically within about 10% of the measured edge of absorption."]}, "run_times": {"this_property": ["r²SCAN+SOC single point with band energies (34 atoms, 30 k-points, with a search for the band edges): 32 min on 16 vCPUs (AMD EPYC)."]}}